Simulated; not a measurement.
{"formula": "RbOCN", "space_group": "Ima2", "property": "relaxed structure and formation energy", "method": {"name": "r²SCAN", "program": "dft", "known_error": "On compounds other than oxides and halides in our tests, it missed measured formation enthalpies by 0.06 eV per atom and volumes by 1.6% on average. Its competing phases and elements may have used any of our builds. Put on one zero, their energies agreed within 0.13 meV per atom in nine of ten, but about one magnetic run in fifty ended in another state."}, "notes": ["A learned potential took the relaxation's first steps, and DFT finished it. No distortion of lower symmetry was looked for, except any that an order of spins or orbitals brings, so the crystal may be unstable against one.", "The hull is built from a list of measured and predicted phases of these elements, in the same method. Most of those were relaxed by a learned potential and then loosely by DFT, which in a few left the potential's cell as it was.", "The formation energy is relative to bcc Rb, graphite, O₂ molecules and N₂ molecules.", "The relaxed crystal is itself among the listed phases, one from the Materials Project.", "The gap in r²SCAN is typically 20 to 30% too narrow, by our tests."], "values": {"formation_energy_eV_per_atom": -1.079, "energy_above_hull_meV_per_atom": 29, "cohesive_energy_eV_per_atom": 5.08, "band_gap_eV": 5.22, "gap_is_direct": false, "least_direct_gap_eV": 5.3, "density_g_per_cm3": 2.91, "volume_Å3_per_atom": 18.16, "magnetic_order": "none", "dimensions_of_bonding": 3, "is_polar": true, "nearest_neighbours_Å": {"C–N": 1.19, "C–O": 1.22, "Rb–O": 3.05}, "neighbours": {"Rb": "4 O (2 at 3.05 and 2 at 3.07 Å) and 4 N (2 at 3.05 and 2 at 3.07 Å) [RbO₄N₄ square antiprism]", "C": "1 N at 1.19 Å and 1 O at 1.22 Å (N–C–O 180°)", "O": "1 C at 1.22 Å and 4 Rb (2 at 3.05 and 2 at 3.07 Å)", "N": "1 C at 1.19 Å and 4 Rb (2 at 3.05 and 2 at 3.07 Å)"}, "shortest_distances_of_other_pairs_Å": {"Rb–Rb": 3.7}, "lowest_mixture_of_other_formulas": [{"formula": "RbC2N3", "space_group": "P2_1/c", "share_of_atoms": 0.5, "formation_energy_eV_per_atom": -0.251, "structure_is_from": "the Materials Project"}, {"formula": "Rb2CO3", "space_group": "P2_1/c", "share_of_atoms": 0.5, "formation_energy_eV_per_atom": -1.885, "structure_is_from": "the Materials Project"}], "energy_above_that_mixture_meV_per_atom": -12}, "structure": {"cell": {"a": 7.391, "b": 6.242, "c": 6.299}, "sites": [["Rb", "4a", 0, 0, 0], ["C", "4b", 0.25, 0.0009, 0.4974], ["O", "4b", 0.25, 0.6363, 0.1351], ["N", "4b", 0.25, 0.1337, 0.3623]], "relaxed_in": "r²SCAN", "before_relaxation": {"source": "a calculated one from the Materials Project", "space_group": "Ima2", "cell": {"a": 7.532, "b": 6.386, "c": 6.412}, "sites": [["Rb", "4a", 0, 0, 0], ["C", "4b", 0.25, 0.0023, 0.4967], ["O", "4b", 0.25, 0.6347, 0.1322], ["N", "4b", 0.25, 0.1336, 0.3633]]}}, "notes_on_the_results": {"notes": ["The crystal lies 29 meV per atom above another structure of this formula, one from our own calculations in space group R-3c. That structure has a formation energy of −1.108 eV per atom and 16.2 Å³ per atom, and is listed with 24 atoms in its primitive cell. On its own mesh of k-points, that structure's gap is 5.2 eV in r²SCAN.", "No moments survive from a start with parallel spins.", "The band gap is indirect, from the zone-boundary point k = (1, 0, 0) to Γ. The least direct gap lies at Γ. Here k is in the reciprocal axes of the conventional cell."]}, "run_times": {"relaxation_and_ground_state": ["r²SCAN single point, 2 runs (8 atoms): 6 s (4×4×4 k-mesh, spin-polarised) and 7 s (288 k-points) on 4 vCPUs (AMD EPYC).", "r²SCAN relaxation (8 atoms, 4×4×4 k-mesh, 4 steps): 5 s on 4 vCPUs (AMD EPYC 9R45).", "r²SCAN single point with band energies, 2 runs (8 atoms, 4×4×4 k-mesh): 10 s (bands at 16 k-points) and 13 s (bands at 92 k-points) on 4 vCPUs (Intel Xeon).", "Together these used 2.7 vCPU-minutes."]}}